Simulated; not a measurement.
{"formula": "Sm3Co11B4", "space_group": "P6/mmm", "property": "magnetic ground state among collinear orders", "method": {"name": "r²SCAN", "program": "our DFT code", "known_error": "On metals of V to Ni other than oxides and halides in our tests, it told rightly whether a magnet has a net moment or is an antiferromagnet in 82 of 96, made strong magnets' net moments 14% too large on average, and gave moments to 13 of 22 that have no magnetic order. Its competing phases and elements may have used one too. Put on one zero, their energies agreed within 0.13 meV per atom in nine of ten, but about one magnetic run in fifty ended in another state."}, "notes": ["The moments are spins alone, and a site's is that within a sphere whose radius is about 0.4 of its atom's shortest bond.", "A label such as Sm1 counts that element's sites, in the structure's order.", "Moments that are too large can reverse the polarisation's sign, as they do in iron.", "Sm is calculated as trivalent, with its 4f electrons held in the core, so their moment and levels are left out. Its PAW file is pslibrary's, regenerated with an added f projector that was set by agreement with VASP.", "r²SCAN puts the magnetic metals Cr, Fe and Co too low in energy beside many of their compounds, so one that has been made can seem unstable, most of all where that element is among its competing phases.", "In our tests r²SCAN made most magnetic metals' net moments too large, a few by over half. A weak moment can be several times too large, and even a large one may not be real."], "caution": "Some of these results are doubtful; see the notes after them.", "values": {"magnetic_order_without_4f_moments": "ferromagnetic", "kind_of_order_is_decided_in_this_method": false, "net_moment_without_4f_moments_μB_per_formula_unit": 10.17, "magnetisation_without_4f_moments_T": 0.55, "site_moments_without_4f_moments_μB": {"Sm1": -0.24, "Sm2": -0.11, "Co1": 1.96, "Co2": 0.06, "Co3": 1.34, "B": -0.03}, "list_of_orders": [{"order": "parallel spins with another filling of the orbitals", "energy_meV_per_magnetic_atom": -7.0}, {"order": "parallel spins", "energy_meV_per_magnetic_atom": 0}, {"order": "spins opposed in none of the Co1–Co3 pairs at 2.43 Å and all of the Co3–Co3 pairs at 5.79 Å", "energy_meV_per_magnetic_atom": 4.5}, {"order": "spins opposed in all of the Co1–Co3 pairs at 2.43 Å and all of the Co3–Co3 pairs at 5.79 Å (1.0 to 1.5 μB on Co)", "energy_meV_per_magnetic_atom": 215}]}, "structure": {"cell": {"a": 5.085, "c": 9.674}, "sites": [["Sm", "1a", 0, 0, 0], ["Sm", "2e", 0, 0, 0.3445], ["Co", "2c", "1/3", "2/3", 0], ["Co", "3g", 0.5, 0, 0.5], ["Co", "6i", 0.5, 0, 0.2006], ["B", "4h", "1/3", "2/3", 0.3519]], "relaxed_in": "r²SCAN", "starting_structure": "a calculated one from the Materials Project"}, "ground_state": {"method": "r²SCAN", "program": "our DFT code", "energy_above_hull_meV_per_atom": 54}, "notes_on_the_results": {"notes": ["By their coarse meshes of k-points, the list's energies can be several meV off.", "The polarisation is averaged over about 0.1 eV, and is negative since it favours the minority spin.", "The magnetic order is undecided, since the lowest states are too close to rank with confidence. One of them has opposed spins and no net moment, and the values are for another.", "This is the lowest state found from 27 collinear starts. The list's distances and energies, per magnetic atom, are from rougher runs with fewer k-points, on the structure relaxed from parallel spins. With the two compared states relaxed and with the full k-points, the best other state lies 3.7 meV per magnetic atom higher. The list leaves out further states, from +69 up. The atoms that count as magnetic here are 8/11 of the Co."]}}